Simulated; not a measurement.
{"formula": "KNa2AuO2", "space_group": "Pnnm", "property": "infrared spectrum", "method": {"name": "r²SCAN, from the harmonic vibrations at Γ and the Born charges", "program": "dft", "known_error": "In our tests of r²SCAN on 200 measured infrared and Raman lines of 41 crystals, half of the frequencies were within 1.6% and nine in ten within 7%, soft ones worst, but no intensity was compared with a measurement."}, "notes": ["By symmetry, the optical modes are 4Ag + 4B1g + 2B2g + 2B3g, seen in Raman spectra alone; 3B1u + 7B2u + 7B3u, seen in infrared spectra alone; and 4Au, seen in neither.", "Only a few kinds of bond are examined in naming a mode's motion, so it may also stretch others.", "The lines are at their harmonic, transverse frequencies. Stability away from Γ wasn't calculated. Intensities are areas, averaged over directions and for a mole of the formula as it's written. A relative one has the largest as 100, and is null where symmetry forbids the line. Brackets give the direction of the field that is absorbed. Only the main shares of the kinetic energy are given.", "The values leave out spin–orbit coupling.", "The remaining notes are on the crystal's structure and ground state.", "In our tests on compounds of Rh, Ir, Pd, Pt or Au with oxygen or a halogen, the gap in r²SCAN was typically 30 to 50% narrower than HSE06's, which may itself be too wide.", "With spin–orbit coupling a gap in r²SCAN is usually too narrow, so it needn't be nearer the real one than the gap without."], "structure": {"cell": {"a": 5.476, "b": 10.006, "c": 3.914}, "sites": [["K", "2a", 0, 0, 0], ["Na", "4g", 0.4104, 0.2304, 0], ["Au", "2c", 0, 0.5, 0], ["O", "4g", 0.249, 0.6477, 0]], "relaxed_in": "r²SCAN", "starting_structure": "a measured one from the Crystallography Open Database"}, "values": {"infrared_active_lines": 17, "strongest_line_cm-1": 546, "its_intensity_km_per_mol": 537, "total_intensity_km_per_mol": 1670, "highest_polar_longitudinal_frequency_cm-1": 637, "lines": [{"frequency_cm-1": 54, "symmetry": "B2u (∥ b)", "relative_intensity": 5, "raman_active": false, "kinetic_energy": "Au 60%, K 34%", "motion": "shifts AuO₂ groups"}, {"frequency_cm-1": 57, "symmetry": "B3u (∥ a)", "relative_intensity": 3, "raman_active": false, "kinetic_energy": "Au 63%, Na 33%", "motion": "shifts AuO₂ groups"}, {"frequency_cm-1": 62, "symmetry": "Au", "relative_intensity": null, "raman_active": false, "kinetic_energy": "Au 86%", "motion": "shifts AuO₂ groups"}, {"frequency_cm-1": 80, "symmetry": "B3u (∥ a)", "relative_intensity": 0, "raman_active": false, "kinetic_energy": "K 71%, Na 15%"}, {"frequency_cm-1": 102, "symmetry": "B2g", "relative_intensity": null, "raman_active": true, "kinetic_energy": "Na 61%, O 39%"}, {"frequency_cm-1": 103, "symmetry": "Ag", "relative_intensity": null, "raman_active": true, "kinetic_energy": "Na 97%"}, {"frequency_cm-1": 107, "symmetry": "B2u (∥ b)", "relative_intensity": 7, "raman_active": false, "kinetic_energy": "K 51%, Au 44%"}, {"frequency_cm-1": 119, "symmetry": "Au", "relative_intensity": null, "raman_active": false, "kinetic_energy": "K 93%"}, {"frequency_cm-1": 120, "symmetry": "B1u (∥ c)", "relative_intensity": 8, "raman_active": false, "kinetic_energy": "K 75%, Au 23%"}, {"frequency_cm-1": 138, "symmetry": "B2u (∥ b)", "relative_intensity": 0, "raman_active": false, "kinetic_energy": "K 81%"}, {"frequency_cm-1": 140, "symmetry": "B3u (∥ a)", "relative_intensity": 4, "raman_active": false, "kinetic_energy": "Na 44%, Au 27%, K 27%"}, {"frequency_cm-1": 148, "symmetry": "B3u (∥ a)", "relative_intensity": 10, "raman_active": false, "kinetic_energy": "K 72%, Au 20%"}, {"frequency_cm-1": 154, "symmetry": "B3g", "relative_intensity": null, "raman_active": true, "kinetic_energy": "Na 59%, O 41%"}, {"frequency_cm-1": 158, "symmetry": "B1u (∥ c)", "relative_intensity": 0, "raman_active": false, "kinetic_energy": "Na 58%, O 16%"}, {"frequency_cm-1": 163, "symmetry": "B2u (∥ b)", "relative_intensity": 8, "raman_active": false, "kinetic_energy": "Na 85%"}, {"frequency_cm-1": 165, "symmetry": "B1g", "relative_intensity": null, "raman_active": true, "kinetic_energy": "Na 81%, O 19%"}, {"frequency_cm-1": 173, "symmetry": "Ag", "relative_intensity": null, "raman_active": true, "kinetic_energy": "Na 50%, O 50%"}, {"frequency_cm-1": 182, "symmetry": "Au", "relative_intensity": null, "raman_active": false, "kinetic_energy": "Na 67%, O 23%"}, {"frequency_cm-1": 198, "symmetry": "B3u (∥ a)", "relative_intensity": 4, "raman_active": false, "kinetic_energy": "Na 55%, O 25%"}, {"frequency_cm-1": 220, "symmetry": "B1g", "relative_intensity": null, "raman_active": true, "kinetic_energy": "Na 66%, O 34%"}, {"frequency_cm-1": 253, "symmetry": "B2u (∥ b)", "relative_intensity": 2, "raman_active": false, "kinetic_energy": "O 44%, Na 40%"}, {"frequency_cm-1": 273, "symmetry": "Ag", "relative_intensity": null, "raman_active": true, "kinetic_energy": "Na 52%, O 48%"}, {"frequency_cm-1": 296, "symmetry": "B3u (∥ a)", "relative_intensity": 23, "raman_active": false, "kinetic_energy": "O 63%, Na 34%", "motion": "bends AuO₂ groups"}, {"frequency_cm-1": 297, "symmetry": "B2u (∥ b)", "relative_intensity": 21, "raman_active": false, "kinetic_energy": "Na 49%, O 48%"}, {"frequency_cm-1": 318, "symmetry": "B1g", "relative_intensity": null, "raman_active": true, "kinetic_energy": "Na 50%, O 50%"}, {"frequency_cm-1": 319, "symmetry": "B2g", "relative_intensity": null, "raman_active": true, "kinetic_energy": "O 61%, Na 39%", "motion": "turns AuO₂ groups"}, {"frequency_cm-1": 319, "symmetry": "B3g", "relative_intensity": null, "raman_active": true, "kinetic_energy": "O 59%, Na 41%", "motion": "turns AuO₂ groups"}, {"frequency_cm-1": 347, "symmetry": "B1u (∥ c)", "relative_intensity": 43, "raman_active": false, "kinetic_energy": "O 74%, Na 26%", "motion": "bends AuO₂ groups"}, {"frequency_cm-1": 348, "symmetry": "Au", "relative_intensity": null, "raman_active": false, "kinetic_energy": "O 72%, Na 27%", "motion": "bends AuO₂ groups"}, {"frequency_cm-1": 546, "symmetry": "B2u (∥ b)", "relative_intensity": 100, "raman_active": false, "kinetic_energy": "O 89%", "motion": "stretches Au–O antisymmetrically"}, {"frequency_cm-1": 587, "symmetry": "B3u (∥ a)", "relative_intensity": 74, "raman_active": false, "kinetic_energy": "O 89%", "motion": "stretches Au–O antisymmetrically"}, {"frequency_cm-1": 594, "symmetry": "Ag", "relative_intensity": null, "raman_active": true, "kinetic_energy": "O 99%", "motion": "stretches Au–O symmetrically"}, {"frequency_cm-1": 612, "symmetry": "B1g", "relative_intensity": null, "raman_active": true, "kinetic_energy": "O 98%", "motion": "stretches Au–O symmetrically"}]}, "ground_state": {"method": "r²SCAN", "program": "dft", "energy_above_hull_meV_per_atom": 0, "magnetic_order": "none"}, "notes_on_the_results": {"notes": ["The Born charges, as means over directions and each element's atoms, are 1.16 for K, 1.06 for Na, 0.06 for Au and −1.67 for O. A line's dipole needn't follow from the mean Born charges, since their principal values run from 0.86 to 1.41 for K, from −1.04 to 2.23 for Au and from −2.76 to −1.09 for O."]}, "run_times": {"this_property": ["r²SCAN DFPT Γ-point phonons, permittivity and Born charges with their ground state (12 atoms, 105 k-points, further k-points of its own for the field's response): 33 s on 16 vCPUs (AMD EPYC)."]}}